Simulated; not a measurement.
{"formula": "Pb2MoO5", "space_group": "C2/m", "property": "Bader charges", "method": {"name": "r²SCAN, with Bader's analysis of the density", "program": "our DFT code", "known_error": "In our tests on over 100 crystals, our DFT code's and VASP's mean charges of an element differed by 0.01 e in the median, and by about 0.3 e at most, in perchlorates, where our DFT code's match a calculation with all the electrons."}, "notes": ["Sites are numbered by element in the order of the structure's list, and are given only where an element's atoms differ by 0.05 e or more.", "A Bader charge is not an oxidation state: in a salt it's usually smaller, and in an alloy it also counts how the atoms share the space.", "Our own script averages the atoms' charges, and gives any maximum of the density on a bond between two like atoms of a non-metal or metalloid to those atoms.", "The values leave out spin–orbit coupling.", "The remaining notes are on the crystal's structure and ground state.", "In a wide-gap oxide of Ti, V, Nb, Ta, Mo or W, the gap in r²SCAN is typically 0 to 15% below the measured edge of absorption, by our tests."], "values": {"mean_charges_e": {"Pb": 1.43, "Mo": 2.68, "O": -1.11}, "charges_of_unlike_sites_e": {"O1": -1.23, "O2": -1.09, "O3": -1.11, "O4": -1.06}, "mean_basin_volumes_Å3": {"Pb": 23.3, "Mo": 11.3, "O": 16.4}}, "structure": {"cell": {"a": 14.26, "b": 5.818, "c": 7.358, "beta": 113.52}, "sites": [["Pb", "4i", 0.0122, 0, 0.2545], ["Pb", "4i", 0.364, 0, 0.8868], ["Mo", "4i", 0.3312, 0, 0.3395], ["O", "4g", 0, 0.247, 0], ["O", "4i", 0.2008, 0, 0.3031], ["O", "4i", 0.4102, 0, 0.599], ["O", "8j", 0.1449, 0.2578, 0.7795]], "relaxed_in": "r²SCAN", "starting_structure": "a measured one from the Crystallography Open Database"}, "ground_state": {"method": "r²SCAN", "program": "our DFT code", "energy_above_hull_meV_per_atom": 0, "magnetic_order": "none"}, "run_times": {"this_property": ["Our DFT code, r²SCAN single point with Bader charges (16 atoms, 135 k-points): 10 s on 16 vCPUs (AMD EPYC)."]}}